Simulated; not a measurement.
{"formula": "ZnInGaO4", "space_group": "R3m", "property": "a dopant's or impurity's charge states, levels and formation energy", "of": {"defect": "Ca on Zn's site"}, "series": ["Guests on Zn's site in ZnInGaO4 (R3m)", "Ca on Zn's site in different crystals"], "results": {"r²SCAN": {"method": {"name": "r²SCAN supercell at one k-point, searched from several starting structures in PBEsol, corrected for its size, and set against HSE06's band edges", "program": "VASP 6.6.1 for the supercells and the alignment of the band edges, and our DFT code for the host's permittivities, gap in HSE06 and competing phases, with our own scripts for the search, the relaxations and the size correction", "known_error": "As it's run here, against 16 measured levels of s and p elements on a site (12 in Si or Ge), this method was 0.09 eV off on average, or 7% of the gap (34% at worst), where guessing mid-gap is 31% off. That passed our mark. It gave no value for 2 more. The tests of the method as it's run here weren't blind: the calculation, and our rules for which values count, were refined after results on those cases had been seen, though nothing was fitted to them. Formation energies were checked only for 8 interstitial 3d metals in Si, and were 0.43 eV (16%) from measured ones on average, and mostly too low.", "formation_energies": "They are VASP's, and aren't shifted to our DFT code's, since no repeat in that code gave one. Only one of the host's elements is set by our DFT code's formation energy of the host. VASP's PAW files here are lighter, and on 247 binary compounds such files' formation energies differed from our DFT code's by 2% on average, but by up to 0.6 eV an ion in oxides."}, "values": {"stable_charges": null, "transition_levels": null, "formation_energy_with_fermi_level_at_valence_band_top_eV": null, "formation_energy_with_fermi_level_in_mid_gap_eV": null}}, "HSE06": {"method": {"name": "HSE06 supercell at one k-point, with the atoms relaxed from where r²SCAN left them after a search in PBEsol, and corrected for its size", "program": "Our DFT code, after the semilocal runs in VASP 6.6.1, with our own scripts for the search, the relaxations and the size correction", "known_error": "As it's run here, against 18 measured levels of s and p elements on a site (13 in Si or Ge), this method was 0.08 eV off on average, or 9% of the gap (36% at worst), and mostly too high, where guessing mid-gap is 32% off. That passed our mark. The tests of the method as it's run here weren't blind: the calculation, and our rules for which values count, were refined after results on those cases had been seen, though nothing was fitted to them."}, "values": {"stable_charges": null, "transition_levels": null}}, "DD-RSH-CAM": {"method": {"name": "DD-RSH-CAM supercell at one k-point, with the atoms relaxed from where r²SCAN left them after a search in PBEsol, and corrected for its size", "program": "Our DFT code, after the semilocal runs in VASP 6.6.1, with our own scripts for the search, the relaxations and the size correction", "known_error": "As it's run here, against 16 measured levels of s and p elements on a site (13 in Si or Ge), this method was 0.10 eV off on average, or 10% of the gap (42% at worst), and mostly too high, where guessing mid-gap is 31% off. That passed our mark. It gave no value for 2 more. The tests of the method as it's run here weren't blind: the calculation, and our rules for which values count, were refined after results on those cases had been seen, though nothing was fitted to them."}, "values": {"stable_charges": null, "transition_levels": null}}}, "agreement": "No functional gave this defect settled charges or levels, so there are none to compare.", "explaining_quantities": {"about": "These are for the first supercell, and the charges that came out stable, except those whose energy is only an estimate. Each functional relaxes from the last one's structure, and stops once it's predicted to gain under 8 meV more (16 in r²SCAN, after its first step), so distances may be a few hundredths of an Å off its own minimum, or still the last one's. One k-point can split bonds that should be equal, by as much as 6% for a soft centre in a narrow gap, and so a splitting of that size doesn't show a real distortion. A guest's move off its site may be false too. Orbitals are Kohn–Sham ones at the supercell's one k-point, which misses the band edges, and count from that functional's own valence-band top with no correction for the cell's charge, so they aren't transition levels. The nearest atoms needn't all be bonded.", "host_band_edges_on_r²SCAN's_structure_with_the_mean_potentials_aligned": {"r²SCAN": {"valence_band_top_eV": 0.0, "conduction_band_bottom_eV": 1.76}, "HSE06": {"valence_band_top_eV": -0.96, "conduction_band_bottom_eV": 2.07}}, "r²SCAN": {"moments_and_shares": "within VASP's atomic spheres", "nearest_atoms_of_the_replaced_atom_Å": {"O": [1.97, 1.99, 1.99, 1.99]}, "by_charge": {"0": {"is_settled": false, "nearest_atoms_Å": {"O": [2.16, 2.19, 2.2, 2.2, 2.42]}, "guest_off_its_site_Å": 0.01, "largest_move_of_a_host_atom_Å": 0.22, "the_cell's_moment_μB": 0, "highest_filled_orbital": {"eV": -0.15, "percent_on_the_guest": 1}, "lowest_empty_orbital": {"eV": 2.79, "percent_on_the_guest": 0}}}}, "HSE06": {"moments_and_shares": "Hirshfeld's and Voronoi's, in our DFT code", "nearest_atoms_of_the_replaced_atom_Å": {"O": [1.98, 2.0, 2.0, 2.0]}, "by_charge": {"0": {"is_settled": false, "nearest_atoms_Å": {"O": [2.16, 2.18, 2.19, 2.19, 2.41]}, "guest_off_its_site_Å": 0.02, "largest_move_of_a_host_atom_Å": 0.2, "the_cell's_moment_μB": 0, "highest_filled_orbital": {"eV": -0.16, "percent_on_the_guest": 0}, "lowest_empty_orbital": {"eV": 4.1, "percent_on_the_guest": 1}}}}, "DD-RSH-CAM": {"moments_and_shares": "Hirshfeld's and Voronoi's, in our DFT code", "nearest_atoms_of_the_replaced_atom_Å": {"O": [1.99, 2.0, 2.0, 2.0]}, "by_charge": {"+2": {"is_settled": false, "nearest_atoms_Å": {"O": [2.11, 2.14, 2.14, 2.21, 2.35]}, "guest_off_its_site_Å": 0.56, "largest_move_of_a_host_atom_Å": 0.98, "the_cell's_moment_μB": 0, "highest_filled_orbital": {"eV": 0.04, "percent_on_the_guest": 0}, "lowest_empty_orbital": {"eV": 5.33, "percent_on_the_guest": 1}}, "0": {"is_settled": false, "nearest_atoms_Å": {"O": [2.16, 2.17, 2.18, 2.18, 2.42]}, "guest_off_its_site_Å": 0.01, "largest_move_of_a_host_atom_Å": 0.19, "the_cell's_moment_μB": 0, "highest_filled_orbital": {"eV": -0.09, "percent_on_the_guest": 0}, "lowest_empty_orbital": {"eV": 5.58, "percent_on_the_guest": 1}}}}}, "structure": {"host": {"relaxed_in": "r²SCAN", "relaxed_by": "our DFT code", "cell": {"a": 3.311, "c": 25.765}, "sites": [["Zn", "3a", 0, 0, 0], ["In", "3a", 0, 0, 0.2157], ["Ga", "3a", 0, 0, 0.4317], ["O", "3a", 0, 0, 0.0977], ["O", "3a", 0, 0, 0.3553], ["O", "3a", 0, 0, 0.5074], ["O", "3a", 0, 0, 0.9235]], "starting_structure": "a calculated one from the Materials Project"}, "defect_in_r²SCAN": {"supercell_vectors_Å": [[-4.966, -8.601, 0.0], [4.966, -8.601, 0.0], [-1.655, -4.779, 8.588]], "the_16_nearest_atoms_from_the_guest_by_charge_Å": {"0, not settled": [["O", -0.01, 0.01, -2.16], ["O", 1.83, -1.05, 0.6], ["O", 0.0, 2.12, 0.61], ["O", -1.83, -1.06, 0.61], ["O", 0.01, 0.0, 2.42], ["Ga", -1.68, -0.97, 2.53], ["Ga", 0.0, 1.94, 2.53], ["Ga", 1.69, -0.97, 2.54], ["Zn", -1.67, -2.9, -0.03], ["Zn", -3.35, 0.0, -0.03], ["Zn", 1.68, 2.9, -0.03], ["Zn", -1.67, 2.91, -0.03], ["Zn", 1.68, -2.9, -0.02], ["Zn", 3.36, 0.0, -0.02], ["In", 1.67, -0.96, -3.09], ["In", -1.66, -0.96, -3.14]]}}}, "notes": {"on all the methods": ["Charges from +2 to −2 were calculated, in a supercell of 63 atoms whose images lie 9.9 Å apart. There, at one mean-value k-point, away from Γ, VASP relaxed 20 defect structures with PBEsol, and then, with r²SCAN, the best at each charge that the defect held. A relaxation stops, often at its first step in the second functional, once it is predicted to gain under 4 meV more in the first or 8 meV in the second (16 after its first step), and that gain is counted. One that runs out of steps may have up to 50 meV left. The size correction (after Kumagai and Oba) uses a static permittivity of 9.4 to 13.0 by axis.", "An electron that might trap itself beside it wasn't sought.", "Only the nearest neighbours are listed, so longer bonds may be left out.", "Every value leaves out spin–orbit coupling, which in r²SCAN narrows the host's gap by 0.02 eV (1%).", "The host was relaxed with its symmetry kept. On a coarser k-mesh that both codes took, VASP's gap with the supercell's PAW files differs from our DFT code's in HSE06 by −0.051 eV (−1.7%), and in DD-RSH-CAM by −0.065 eV (−1.5%). The conduction-band bottom is set by our DFT code's gap, so depths below it from VASP's cells would change by as much against VASP's own.", "DD-RSH-CAM's share of exact exchange comes from the electronic permittivity in r²SCAN, and wasn't made self-consistent. Fitted to the screening in the random-phase approximation on r²SCAN's bands, its inverse range is 1.45 Å⁻¹.", "The search can miss a lower structure. In the quickest 59 settled defects of a random sample, twelve further random starting structures at each charge that they held lowered the least energy at some Fermi level by over 0.1 eV in 8, in r²SCAN's first supercell, and by up to 1.3 eV (26% of that gap). This record's search had no such random structures.", "To scale any error here, 0.1 eV is 3.3% of this crystal's gap in HSE06. The tests and other runs of ours that the methods' notes cite mostly used earlier builds of the programs."], "on r²SCAN": ["The band edges are HSE06's, by our DFT code, 3.0 eV apart, with the top placed by VASP. Aligned by the mean electrostatic potential, HSE06's valence-band top lies 0.96 eV below r²SCAN's, and its conduction-band bottom 0.32 eV above r²SCAN's, whose gap is 1.76 eV with the supercell's settings. Unless it is said below, a deep level stays put while those edges move, so its depth changes by that edge's shift.", "The defect's levels aren't settled, since the search for a trapped hole found, as its lowest, one that has at most a quarter of its orbital on any one atom, and whose depth this method can't give.", "What follows is what came out all the same, and none of it is settled. The states that are counted give no level in the gap.", "At a charge of 0, it has 5 O at 2.16 to 2.42 Å, where Zn had 5 O at 1.97 to 2.52 Å.", "At a charge of +2 it can rearrange, but the best such structure that was found misses being stable by 0.49 eV where it comes nearest: it has 5 O at 2.16 to 2.47 Å, where Zn had 5 O at 1.97 to 2.52 Å, and lies 0.8 Å off the site, and one O atom has moved 1.0 Å off its site, and two O have formed a bond of 1.55 Å.", "Formation energy, not settled: 0.74 eV with the Fermi level in mid-gap (0.74 eV at the valence-band top and 0.74 eV at the conduction-band bottom), under the conditions of growth that favour the defect most, with chemical potentials, counted from the elements at 0 K, of −5.47 eV for Ca and −2.18 eV for Zn, in equilibrium with solid ZnO from the Materials Project, solid In₂O₃ from the Materials Project and solid CaIn₂O₄ (structure by analogy). These energies put the crystal 22 meV per atom above its competing phases of other formulas, which is within the functional's error, so it is taken as level with them, which narrows the chemical potentials' range or fixes them.", "These further numbers aren't settled. At a charge of +1 the search for a trapped hole found one that is bound by 0.33 eV, but only 14% of it lies on its leading atom. The distortion that traps the hole costs 0.42 eV, so that its light would peak at 2.27 eV.", "The chemical potentials rest on energies at 0 K in r²SCAN, by our DFT code, of the elements, the host and any competing phases, each relaxed within its symmetry and searched for lower magnetic states in small cells. Those phases were picked from lists of known and predicted crystals by earlier calculations and learned potentials' estimates, so one may have been missed. Unmeasured cells that seem to be only the host with a little of the guest weren't counted.", "The formation energy depends only on the difference between the two chemical potentials, and other pairs may give the same.", "The potentials depend on a compound of which our lists have no measured structure. If it isn't really so stable, the defect would usually cost less."], "on HSE06": ["The defect's levels aren't settled, since the search for a trapped hole found, as its lowest, one that has at most a quarter of its orbital on any one atom, and whose depth this method can't give. What follows is what came out all the same, and none of it is settled.", "Our DFT code then relaxed the perfect cell and two of the defect's structures in HSE06, on the same lattice. The perfect cell's atoms moved by up to 0.01 Å, which gained 0.02 eV, and the defect's structures were given the same moves beforehand. The valence-band top and the gap of 3.06 eV are HSE06's by our DFT code for the crystal's own cell, whose atoms were relaxed likewise, but on a k-mesh and with its symmetry kept. That widened the gap by 0.03 eV.", "At each structure's end our DFT code searched for a lower electronic state, with the net spin free. The atoms were held in that search, so it can miss a state that is lower only once they have moved. For the states that count it found none more than 0.03 eV lower.", "The states that are counted give no level in the gap.", "Counting from the valence-band top, the study from r²SCAN's energies, in HSE06's gap of 3.03 eV on r²SCAN's structure, has no level in the gap.", "At a charge of 0, it has 5 O at 2.16 to 2.41 Å, where Zn had 5 O at 1.98 to 2.52 Å.", "At a charge of +2 it can rearrange, but the best such structure that was found misses being stable by 0.24 eV where it comes nearest: it has 5 O at 2.13 to 2.41 Å, where Zn had 5 O at 1.98 to 2.52 Å, and lies 0.7 Å off the site, and 2 O atoms have moved 0.9 Å off their sites, and two O have formed a bond of 1.46 Å.", "The defect's own relaxation in HSE06 gained 0.14 eV at +2 and 0.02 eV at 0."], "on DD-RSH-CAM": ["The defect's levels aren't settled, since the search for a trapped hole found, as its lowest, one that has at most a quarter of its orbital on any one atom, and whose depth this method can't give. What follows is what came out all the same, and none of it is settled.", "Our DFT code then relaxed the perfect cell and two of the defect's structures in DD-RSH-CAM, on the same lattice. The perfect cell's atoms moved by up to 0.02 Å, which gained 0.06 eV, and the defect's structures were given the same moves beforehand. The valence-band top and the gap of 4.49 eV are DD-RSH-CAM's by our DFT code for the crystal's own cell, whose atoms were relaxed likewise, but on a k-mesh and with its symmetry kept. That widened the gap by 0.06 eV. DD-RSH-CAM's share of exact exchange falls from 100% at short range to 24% at long range, which is the inverse of the crystal's electronic permittivity, and is half way between at 0.3 Å.", "At each structure's end our DFT code searched for a lower electronic state, with the net spin free. The atoms were held in that search, so it can miss a state that is lower only once they have moved. For the states that count it found none more than 0.03 eV lower.", "As the Fermi level rises through the gap, the defect's charge goes from +2 to 0. (+2/0) lies 0.95 eV above the valence-band top and 3.54 eV below the conduction-band bottom. It takes more than one electron at once, and there the charge +1 lies at most 0.95 eV higher (which is what a free hole adds to the charge of 0), so the size of any negative U isn't known.", "Counting from the valence-band top, the study from r²SCAN's energies, in HSE06's gap of 3.0 eV, has no level in the gap.", "At a charge of 0, it has 5 O at 2.16 to 2.42 Å, where Zn had 5 O at 1.99 to 2.52 Å. At a charge of +2, it has 5 O at 2.11 to 2.35 Å, where Zn had 5 O at 1.99 to 2.52 Å, and lies 0.6 Å off the site, and 2 O atoms have moved 0.9 to 1.0 Å off their sites, and two O have formed a bond of 1.45 Å.", "The defect's own relaxation in DD-RSH-CAM gained 0.33 eV at +2 and 0.02 eV at 0.", "This Ca has no valence electron left to give once the defect's charge is 0, so at +2 the further holes are on the host's atoms."]}, "run_times": ["HSE06 single point, with a search for lower states, in our DFT code (63 atoms): 171 s on 8 vCPUs (AMD EPYC).", "HSE06 relaxation, with a search for lower states, in our DFT code, 3 runs (63 atoms): 124 to 374 s each on 8 vCPUs (AMD EPYC, Intel Xeon).", "HSE06 band edges of the host in our DFT code (7 atoms): 11 s on 16 vCPUs (AMD EPYC).", "HSE06 relaxation of the host's own cell in our DFT code (7 atoms): 36 s on 8 vCPUs (AMD EPYC).", "HSE06 band edges of the host in our DFT code (7 atoms): 19 s on 8 vCPUs (AMD EPYC).", "DD-RSH-CAM single point, with a search for lower states, in our DFT code (63 atoms): 296 s on 8 vCPUs (AMD EPYC).", "DD-RSH-CAM relaxation, with a search for lower states, in our DFT code, 3 runs (63 atoms): 214 to 481 s each on 8 vCPUs (AMD EPYC).", "DD-RSH-CAM band edges of the host in our DFT code (7 atoms): 19 s on 16 vCPUs (AMD EPYC).", "DD-RSH-CAM relaxation of the host's own cell in our DFT code (7 atoms): 60 s on 8 vCPUs (AMD EPYC).", "DD-RSH-CAM band edges of the host in our DFT code (7 atoms): 63 s on 8 vCPUs (Intel Xeon)."]}